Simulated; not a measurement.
{"series": "Ions by the loss of CO from M(CO)2(PMe3), in the gas", "what_changes": "the central atom, M", "about": "These values are gathered from the members' own records, and the series may have further members that aren't given here. A pair of members is compared in the methods that have both. The methods disagree on it if two put it in opposite orders, each by more than any stated margin, and it's otherwise too close to tell if one is within that margin. Signs are counted likewise. A percentage is null where the mean size is within the margin. Agreement between methods doesn't show that they're right.", "quantities": [{"quantity": "the threshold at 0 K of dissociative ionisation, in eV", "methods_and_checks": ["A threshold is the least energy that an electron has to bring for the parts at rest, with no barrier or resonance calculated, and a negative one means that the step gives out energy. Single points in PySCF, in a triple-zeta basis with diffuse functions (quadruple zeta for CCSD(T)), on ωB97X-D3(BJ) structures, with a shared spin–orbit shift and, unless the value is vertical, zero-point energy. A member may never have been made. Each ion has the lowest form that any start reached. Other isomers weren't searched for, and may lie lower. The check that follows covers only the members that are marked as within it. On 16 measured thresholds of dissociative ionisation (of halomethanes, three hydrides and three carbonyls), ωB97M-V is off by a mean of 0.25 eV (2.1%), which passes the limit of 3% that was set beforehand, as do its trends."], "members": [{"member": "e⁻ + Mo(CO)2(PMe3) → Mo(CO)(PMe3)⁺ + CO + 2 e⁻", "note": "ωB97M-V lies 0.58 eV outside the other functionals' range for this value, so the main value is unsure. In smaller compounds of transition metals where it did so, CCSD(T) usually lay towards the others.", "ωB97M-V": 7.66, "PBE0-D3(BJ)": 8.24, "r²SCAN-D4": 8.54, "B2GP-PLYP-D3(BJ)": 8.6}, {"member": "e⁻ + Ru(CO)2(PMe3) → Ru(CO)(PMe3)⁺ + CO + 2 e⁻", "note": "ωB97M-V lies 0.34 eV outside the other functionals' range for this value, so the main value is unsure. In smaller compounds of transition metals where it did so, CCSD(T) usually lay towards the others.", "ωB97M-V": 7.48, "PBE0-D3(BJ)": 7.81, "r²SCAN-D4": 8.0, "B2GP-PLYP-D3(BJ)": 8.2}, {"member": "e⁻ + Ni(CO)2(PMe3) → Ni(CO)(PMe3)⁺ + CO + 2 e⁻", "note": "ωB97M-V lies 0.36 eV outside the other functionals' range for this value, so the main value is unsure. In smaller compounds of transition metals where it did so, CCSD(T) usually lay towards the others. The double hybrid lies 0.85 eV outside the other functionals' range for this value. Either side may be wrong, as where one determinant describes a species badly.", "ωB97M-V": 7.24, "PBE0-D3(BJ)": 7.6, "r²SCAN-D4": 8.57, "B2GP-PLYP-D3(BJ)": 9.41}, {"member": "e⁻ + Pt(CO)2(PMe3) → Pt(CO)(PMe3)⁺ + CO + 2 e⁻", "note": "ωB97M-V lies 0.41 eV outside the other functionals' range for this value, so the main value is unsure. In smaller compounds of transition metals where it did so, CCSD(T) usually lay towards the others.", "ωB97M-V": 8.1, "PBE0-D3(BJ)": 8.5, "r²SCAN-D4": 8.85, "B2GP-PLYP-D3(BJ)": 8.63}], "agreement": {"margin": 0.05, "all methods": {"on_each_member's_sign": {"agree": 4, "disagree": 0}, "on_each_pair's_order": {"agree": 2, "disagree": 3, "too_close_to_tell": 1}}, "PBE0-D3(BJ) against ωB97M-V": {"on_each_member's_sign": {"agree": 4, "disagree": 0}, "on_each_pair's_order": {"agree": 6, "disagree": 0}, "mean_difference": 0.417, "mean_absolute_difference_as_percent_of_the_mean_size": 5.5, "mean_absolute_difference_in_changes_between_members_as_percent_of_their_mean_size": 28.6}, "r²SCAN-D4 against ωB97M-V": {"on_each_member's_sign": {"agree": 4, "disagree": 0}, "on_each_pair's_order": {"agree": 4, "disagree": 1, "too_close_to_tell": 1}, "mean_difference": 0.87, "mean_absolute_difference_as_percent_of_the_mean_size": 11.4, "mean_absolute_difference_in_changes_between_members_as_percent_of_their_mean_size": 92.8}, "B2GP-PLYP-D3(BJ) against ωB97M-V": {"on_each_member's_sign": {"agree": 4, "disagree": 0}, "on_each_pair's_order": {"agree": 2, "disagree": 3, "too_close_to_tell": 1}, "mean_difference": 1.09, "mean_absolute_difference_as_percent_of_the_mean_size": 14.3, "mean_absolute_difference_in_changes_between_members_as_percent_of_their_mean_size": 186.2}}}, {"quantity": "the threshold at 0 K of dissociative attachment, with the electron on what remains, in eV", "methods_and_checks": ["A threshold is the least energy that an electron has to bring for the parts at rest, with no barrier or resonance calculated, and a negative one means that the step gives out energy. Single points in PySCF, in a triple-zeta basis with diffuse functions (quadruple zeta for CCSD(T)), on ωB97X-D3(BJ) structures, with a shared spin–orbit shift and, unless the value is vertical, zero-point energy. A member may never have been made. Each ion has the lowest form that any start reached. Other isomers weren't searched for, and may lie lower. Thresholds of attachment aren't checked against measurements."], "members": [{"member": "e⁻ + Mo(CO)2(PMe3) → Mo(CO)(PMe3)⁻ + CO", "note": "ωB97M-V lies 0.33 eV outside the other functionals' range for this value, so the main value is unsure. In smaller compounds of transition metals where it did so, CCSD(T) usually lay towards the others. The quartet of Mo(CO)(PMe3)⁻ lies too close to its doublet to be sure of its spin. Its own record has more doubts.", "ωB97M-V": 1.84, "PBE0-D3(BJ)": 2.16, "r²SCAN-D4": 2.21, "B2GP-PLYP-D3(BJ)": 2.32}, {"member": "e⁻ + Ru(CO)2(PMe3) → Ru(CO)(PMe3)⁻ + CO", "ωB97M-V": 1.35, "PBE0-D3(BJ)": 1.51, "r²SCAN-D4": 1.44, "B2GP-PLYP-D3(BJ)": 1.2}], "agreement": {"margin": 0.05, "all methods": {"on_each_member's_sign": {"agree": 2, "disagree": 0}, "on_each_pair's_order": {"agree": 1, "disagree": 0}}, "PBE0-D3(BJ) against ωB97M-V": {"on_each_member's_sign": {"agree": 2, "disagree": 0}, "on_each_pair's_order": {"agree": 1, "disagree": 0}, "mean_difference": 0.24, "mean_absolute_difference_as_percent_of_the_mean_size": 15.0, "mean_absolute_difference_in_changes_between_members_as_percent_of_their_mean_size": 32.7}, "r²SCAN-D4 against ωB97M-V": {"on_each_member's_sign": {"agree": 2, "disagree": 0}, "on_each_pair's_order": {"agree": 1, "disagree": 0}, "mean_difference": 0.23, "mean_absolute_difference_as_percent_of_the_mean_size": 14.4, "mean_absolute_difference_in_changes_between_members_as_percent_of_their_mean_size": 57.1}, "B2GP-PLYP-D3(BJ) against ωB97M-V": {"on_each_member's_sign": {"agree": 2, "disagree": 0}, "on_each_pair's_order": {"agree": 1, "disagree": 0}, "mean_difference": 0.165, "mean_absolute_difference_as_percent_of_the_mean_size": 19.7, "mean_absolute_difference_in_changes_between_members_as_percent_of_their_mean_size": 128.6}}}]}